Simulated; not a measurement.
{"title": "C₂H₂(g) → C₂H₂*, at two neighbouring top atoms (bare C and bare C) on otherwise H-covered diamond(111)", "sort": "addition to dangling bonds", "process": "epitaxy on diamond from the vapour, or its doping, pretreatment or contamination", "equation": "C₂H₂(g) → C₂H₂*", "surface": "H-covered diamond(111): unreconstructed. Each dangling bond bears H, except at the reacting site. The site is two neighbouring top atoms (C and C), which are bare. What it costs to uncover a site isn't counted. In the equation, * marks a group on the surface.", "molecules": ["acetylene"], "series": [{"series": "addition to dangling bonds, as the face changes (reaction: C₂H₂(g) → C₂H₂*; crystal: diamond; cover of the other sites: H)", "what_changes": "the face", "here": "(111), at two neighbouring top atoms (bare C and bare C)"}, {"series": "addition to dangling bonds, as the reaction changes (crystal: diamond; face: (111); cover of the other sites: H; at two neighbouring top atoms (bare C and bare C))", "what_changes": "the reaction", "here": "C₂H₂(g) → C₂H₂*"}], "method": {"slab": "The slab has 6 atomic layers, and was built at the bulk's r²SCAN+rVV10 lattice constants. Its lowest two layers are held, as is the underside's ending of H. The top's reconstruction and cover were chosen, and weren't tested against others. For this record DFT relaxed all but the 48 held atoms of the slab's 126 (C₉₆H₃₀), in a periodic cell of 10.06 by 10.06 Å at 120° (0.88 nm²) that is 22.5 Å high.", "dft": "Plane-wave PAW DFT in our DFT code, with a cutoff of 510 eV (around which the plane waves fade out), a 2×2 mesh of k-points shifted from Γ by 0.5 and 0.5 of a step, Gaussian smearing of 0.02 eV and a dipole correction. Each gas is one molecule in a box, at the same cutoff. Structures were converged on r²SCAN+rVV10's own forces, to 0.03 eV/Å unless a doubt says otherwise, by our optimiser, in which a learned potential only chooses the next point. Each energy is then a single point with a search for lower electronic states, magnetic ones included. The values in HSE06-D3(BJ), rev-vdW-DF2, RPBE and ωB97M-V are such single points on r²SCAN+rVV10's structures, and not those methods' own minima or saddles. RPBE has no dispersion term, so can put a state that dispersion binds, as it does a large adsorbed molecule, far too high.", "search": "Paths were searched with the potential PET-MAD (PET-MAD-S 1.6, learned from r²SCAN without spin), with D3(BJ) added. From 1 choice of reacting atoms it relaxed 80 poses with the bonds half made, tried to climb from 1 of them to saddles, and drove the bonds from 10 other starts, and found 10 paths, repeats included. One of the lowest paths was then tried in DFT. Each saddle has a negative curvature in DFT, and was followed down on both sides. A lower path, or another reaction altogether, may exist. Any barrier between the gas and the path's start wasn't searched for in DFT.", "zero_point_terms": "They are harmonic, from the vibrations of 11 atoms at and around the reacting bonds, with all the others held. Each is for r²SCAN+rVV10's own states, and needn't suit a method whose value is between others.", "warnings": "The optimiser's points go through the program's interface for dynamics, which can warn of a trajectory's energy whenever the search jumps to an unrelated structure. A real change of electronic state at a given structure shows against its single point, and is then listed as a doubt."}, "known_errors": ["This sort of step missed our check against measurements. Against the measured activation energy of acetylene's sticking on Si(001), with zero-point terms added and the lowest of our mechanisms, r²SCAN+rVV10 was 0.50 eV too low (311% of its size). On the same structures the error was 0.48 eV (302%) in HSE06-D3(BJ), 0.41 eV (255%) in rev-vdW-DF2, 0.01 eV (6%) in RPBE. An apparent activation energy of sticking is only a rough measure of the saddle's energy from the gas.", "In 94 random steps of this kind, a second search with two to four times the tries found a path more than 0.1 eV lower, or one with no barrier, in 6, where barriers averaged 1.0 eV. Six slower ones hadn't ended, and neither search can find a mechanism that wasn't among its routes.", "On our structures, mostly of non-metals, VASP's single points repeated 133 of r²SCAN+rVV10's barriers to 0.008 eV on average (1% of their mean size), and 159 reaction energies to 0.012 eV (1%). A finer k-mesh moved such values by under 0.01 eV on average (under 1%), and by 0.17 eV at most.", "Energies are electronic ones, extrapolated to no smearing, with no zero-point, thermal or entropy terms and no spin–orbit coupling. They hold for this slab and coverage, and the slab's size wasn't varied for this case."], "doubts": ["Some of these results are doubtful; see the notes after them."], "reacting_bonds": {"site_and_mechanism": "one C atom bonds to each site", "bonds_to_form": ["C127–C6", "C128–C1"]}, "outcome": "One saddle was found on the path.", "values": [{"quantity": "barrier", "definition": "The energy of the saddle less that of the path's start.", "eV": {"r²SCAN+rVV10": 0.04, "HSE06-D3(BJ)": 0.08, "rev-vdW-DF2": -0.1, "RPBE": 0.14, "ωB97M-V": 0.11}, "agreement": "The slab's 4 methods with dispersion disagree on the sign, and span 0.21 eV.", "zero_point_term_to_add_eV": {"r²SCAN+rVV10": -0.02}}, {"quantity": "saddle's energy from the gas", "definition": "The energy of the saddle less that of the reactants apart. It's negative where the saddle lies below the gas's level.", "eV": {"r²SCAN+rVV10": -0.15, "HSE06-D3(BJ)": -0.11, "rev-vdW-DF2": -0.32, "RPBE": 0.32, "ωB97M-V": -0.11}, "agreement": "The slab's 4 methods with dispersion agree on the sign, and span 0.21 eV, or 140% of r²SCAN+rVV10's value. RPBE, without dispersion, has the opposite sign to r²SCAN+rVV10.", "zero_point_term_to_add_eV": {"r²SCAN+rVV10": 0.0}}, {"quantity": "reverse barrier", "definition": "The energy of the saddle less that of the path's end.", "eV": {"r²SCAN+rVV10": 4.15, "HSE06-D3(BJ)": 4.55, "rev-vdW-DF2": 4.2, "RPBE": 3.88, "ωB97M-V": 4.66}, "agreement": "The slab's 4 methods with dispersion span 0.51 eV, or 12% of r²SCAN+rVV10's value.", "zero_point_term_to_add_eV": {"r²SCAN+rVV10": -0.22}}, {"quantity": "largest rise", "definition": "Each method's own largest rise from one state to a later one, between the reactants and the products, among the states that it calculated. In r²SCAN+rVV10 it's from the path's start to the saddle.", "eV": {"r²SCAN+rVV10": 0.04, "HSE06-D3(BJ)": 0.08, "rev-vdW-DF2": 0.0, "RPBE": 0.32, "ωB97M-V": 0.11}, "agreement": "The slab's 4 methods with dispersion span 0.11 eV.", "zero_point_term_to_add_eV": {"r²SCAN+rVV10": -0.02}}, {"quantity": "adsorption energy", "definition": "The energy of the path's start less that of the reactants apart. It's negative where the gas binds, before it reacts. Only places near the reacting sites were searched.", "eV": {"r²SCAN+rVV10": -0.19, "HSE06-D3(BJ)": -0.19, "rev-vdW-DF2": -0.22, "RPBE": 0.18, "ωB97M-V": -0.22}, "agreement": "The slab's 4 methods with dispersion agree on the sign, and span 0.03 eV, or 16% of r²SCAN+rVV10's value. RPBE, without dispersion, has the opposite sign to r²SCAN+rVV10.", "zero_point_term_to_add_eV": {"r²SCAN+rVV10": 0.02}}, {"quantity": "reaction energy", "definition": "The energy of the path's end less that of the reactants apart. It's negative where the step releases energy. The product is the minimum in which this path ends, and may not be the lowest.", "eV": {"r²SCAN+rVV10": -4.3, "HSE06-D3(BJ)": -4.65, "rev-vdW-DF2": -4.52, "RPBE": -3.56, "ωB97M-V": -4.77}, "agreement": "The slab's 4 methods with dispersion agree on the sign, and span 0.47 eV, or 11% of r²SCAN+rVV10's value. RPBE, without dispersion, has the same sign as r²SCAN+rVV10.", "zero_point_term_to_add_eV": {"r²SCAN+rVV10": 0.22}}], "rate_constants": {"about": "log₁₀ of rates in s⁻¹ over one saddle at one site, by harmonic transition-state theory. Each takes its method's energies, and r²SCAN+rVV10's quantum vibrations of the atoms that the zero-point terms cover, with those under 50 cm⁻¹ raised to that. The spread is that of the methods with dispersion. It isn't the whole error, since tunnelling, other paths, anharmonic motion and the other atoms' entropy are left out. None is given where a barrier is too low for the theory, or from a molecule that the method binds by under 3kT. They haven't been checked against measurements, and aren't rates of growth or etching.", "tables": [{"of": "From the gas over the saddle. It's for a free site and an ideal gas at 1 Torr, and holds while adsorbed molecules mostly desorb again. None is given where they would mostly fill the site.", "rates": [{"celsius": 700, "log10_per_second": {"r²SCAN+rVV10": 4.0, "HSE06-D3(BJ)": 3.8, "rev-vdW-DF2": null, "RPBE": 1.6, "ωB97M-V": 3.8}}, {"celsius": 900, "log10_per_second": {"r²SCAN+rVV10": 4.0, "HSE06-D3(BJ)": 3.8, "rev-vdW-DF2": 4.7, "RPBE": 2.0, "ωB97M-V": 3.8}, "spread_in_decades": 0.9}, {"celsius": 1100, "log10_per_second": {"r²SCAN+rVV10": 4.0, "HSE06-D3(BJ)": 3.8, "rev-vdW-DF2": 4.6, "RPBE": 2.3, "ωB97M-V": 3.9}, "spread_in_decades": 0.8}]}, {"of": "Backwards from the path's end over the saddle.", "rates": [{"celsius": 700, "log10_per_second": {"r²SCAN+rVV10": -4.9, "HSE06-D3(BJ)": -6.9, "rev-vdW-DF2": -5.1, "RPBE": -3.5, "ωB97M-V": -7.5}, "spread_in_decades": 2.6}, {"celsius": 900, "log10_per_second": {"r²SCAN+rVV10": -1.2, "HSE06-D3(BJ)": -2.9, "rev-vdW-DF2": -1.4, "RPBE": -0.1, "ωB97M-V": -3.4}, "spread_in_decades": 2.2}, {"celsius": 1100, "log10_per_second": {"r²SCAN+rVV10": 1.4, "HSE06-D3(BJ)": -0.1, "rev-vdW-DF2": 1.2, "RPBE": 2.4, "ωB97M-V": -0.5}, "spread_in_decades": 1.9}]}]}, "notes": ["In the potential, 10 of the 10 paths that were found reached the product with no saddle."], "states": {"about": "All of these are r²SCAN+rVV10's, unless a key names another method. An atom's number is its place in the cell, and a bonded neighbour is any atom within about 1.3 times the sum of the covalent radii, which at a saddle can be a mere contact. Energies count from the surface before the step, with any arriving gas far away. An imaginary wavenumber is from DFT's curvature along a direction that the optimiser's model gave, so its size is a lower limit. Stiff vibrations are the harmonic ones above 1300 cm⁻¹, of the atoms around the reacting bonds alone. Bader's charges are left out where their basins were doubtful, and on a slab with covalent bonds between like atoms, where their signs can mislead. Löwdin's are on another scale, and are too positive by the electrons that their orbitals miss, as their mean shows. Atoms' moments are Hirshfeld's. A slab's gap and edges are those of the whole thin slab at its k-points, surface states and underside included, so they aren't the material's own. Those points omit Γ, so they can overstate even the slab's gap, and serve only to compare states. Where a molecule has no bound empty level, its LUMO is a state of its box. The dipole is the whole cell's, and is positive where its positive end is on top.", "in_order": [{"state": "the surface before the step", "is": "a minimum", "bonded_neighbours_Å": {"C1": "C17 1.50, C29 1.50, C18 1.50", "C6": "C22 1.50, C23 1.50, C18 1.50"}, "bader_charges_e": {"C1": -0.09, "C6": -0.09}, "loewdin_charges_e": {"C1": -0.01, "C6": -0.01, "mean of all atoms": 0.02}, "moments_muB": {"cell": 2.0, "C1": 0.6, "C6": 0.6}, "gap_eV": {"r²SCAN+rVV10": 2.11, "HSE06-D3(BJ)": 2.77}, "band_edges_from_the_vacuum_eV": {"r²SCAN+rVV10": {"highest_filled": -3.97, "lowest_empty": -1.86}, "HSE06-D3(BJ)": {"highest_filled": -4.32, "lowest_empty": -1.55}}, "dipole_e_Å": -0.19}, {"state": "the arriving gas", "is": "a molecule of C₂H₂", "stiff_vibrations_per_cm": [2062, 3416, 3518], "bonded_neighbours_Å": {"C127": "H130 1.06, C128 1.20", "C128": "H129 1.06, C127 1.20"}, "loewdin_charges_e": {"C127": -0.16, "C128": -0.16, "mean of all atoms": 0.05}, "homo_lumo_gap_eV": {"r²SCAN+rVV10": 7.35, "HSE06-D3(BJ)": 7.76}}, {"state": "the path's start", "is": "a minimum", "energy_eV": -0.19, "lengths_Å": {"C127–C6": 3.15, "C128–C1": 3.15}, "stiff_vibrations_per_cm": [2042, 3414, 3509], "bonded_neighbours_Å": {"C1": "C18 1.49, C29 1.50, C17 1.50", "C6": "C18 1.49, C23 1.50, C22 1.50", "C127": "H130 1.06, C128 1.20", "C128": "H129 1.06, C127 1.20"}, "loewdin_charges_e": {"C1": -0.01, "C6": -0.01, "C127": -0.17, "C128": -0.17, "mean of all atoms": 0.02}, "moments_muB": {"cell": 0.0, "C1": 0.55, "C6": -0.55}, "gap_eV": {"r²SCAN+rVV10": 2.3, "HSE06-D3(BJ)": 3.02}, "dipole_e_Å": -0.22}, {"state": "the saddle", "is": "a saddle", "energy_eV": -0.15, "lengths_Å": {"C127–C6": 2.7, "C128–C1": 2.65}, "imaginary_wavenumber_per_cm": 186, "stiff_vibrations_per_cm": [1943, 3412, 3492], "bonded_neighbours_Å": {"C1": "C18 1.49, C29 1.50, C17 1.50", "C6": "C18 1.49, C23 1.50, C22 1.50", "C127": "H130 1.06, C128 1.21", "C128": "H129 1.06, C127 1.21"}, "bader_charges_e": {"C1": -0.07, "C6": -0.07, "C127": -0.18, "C128": -0.15, "sum over the atoms from the gas": -0.04}, "loewdin_charges_e": {"C1": -0.01, "C6": -0.01, "C127": -0.19, "C128": -0.19, "mean of all atoms": 0.02}, "moments_muB": {"cell": 0.0, "C6": 0.48, "C1": -0.47}, "gap_eV": {"r²SCAN+rVV10": 2.23, "HSE06-D3(BJ)": 2.89}, "dipole_e_Å": -0.22}, {"state": "the path's end", "is": "a minimum", "energy_eV": -4.3, "lengths_Å": {"C127–C6": 1.54, "C128–C1": 1.54}, "stiff_vibrations_per_cm": [1324, 1556, 3144, 3170], "bonded_neighbours_Å": {"C1": "C18 1.53, C128 1.54, C29 1.56, C17 1.56", "C6": "C18 1.53, C127 1.54, C23 1.56, C22 1.56", "C127": "H130 1.08, C128 1.35, C6 1.54", "C128": "H129 1.08, C127 1.35, C1 1.54"}, "bader_charges_e": {"C1": 0.0, "C6": 0.0, "C127": -0.06, "C128": -0.06, "sum over the atoms from the gas": -0.09}, "loewdin_charges_e": {"C1": 0.02, "C6": 0.02, "C127": -0.15, "C128": -0.15, "mean of all atoms": 0.02}, "gap_eV": {"r²SCAN+rVV10": 3.12, "HSE06-D3(BJ)": 3.8}, "dipole_e_Å": -0.04}]}, "structures": {"about": "Positions in Å of the reacting groups and the atoms that hold them, with the vacuum along +z. The slab is periodic in its plane, so two bonded atoms may be printed a cell apart. The minima and saddles are r²SCAN+rVV10's.", "the path's start": "C1 1.26 0.72 11.59; C6 2.52 2.91 11.59; C17 0.00 1.45 11.21; C18 2.51 1.45 11.24; C22 1.26 3.63 11.21; C23 3.77 3.63 11.20; C29 1.26 -0.72 11.20; C127 2.09 2.40 14.67; C128 1.49 1.36 14.66; H129 0.95 0.44 14.66; H130 2.62 3.32 14.68", "the saddle": "C1 1.26 0.72 11.60; C6 2.52 2.90 11.59; C17 0.01 1.45 11.21; C18 2.51 1.45 11.25; C22 1.26 3.63 11.21; C23 3.77 3.63 11.21; C29 1.26 -0.72 11.21; C127 2.14 2.33 14.20; C128 1.54 1.27 14.17; H129 1.03 0.36 14.33; H130 2.65 3.25 14.36", "the path's end": "C1 1.29 0.77 11.72; C6 2.49 2.85 11.72; C17 0.00 1.47 11.20; C18 2.53 1.44 11.13; C22 1.24 3.62 11.20; C23 3.76 3.62 11.25; C29 1.26 -0.71 11.25; C127 2.19 2.42 13.17; C128 1.52 1.25 13.17; H129 1.10 0.79 14.06; H130 2.38 3.01 14.06"}, "notes_on_the_results": {"doubts": ["The total spin changes between the reactants apart and the path's start. The crossing between the spin states wasn't calculated, and may lie higher or slow the step.", "The single point of the surface before the step has a force of 0.12 eV/Å, where the run that made its structure had 0.01.", "The program warned of the electronic state or energy of the surface before the step (changed order).", "The program warned of the electronic state or energy of the path's start (changed order).", "The program warned of the electronic state or energy of the saddle (changed order)."]}, "run_times": ["relaxations with the learned potential PET-MAD and D3(BJ) (126 atoms): 56 s on 8 vCPUs (AMD EPYC).", "r²SCAN+rVV10 relaxation in our DFT code, with the learned potential PET-MAD choosing the steps, 5 runs (126 atoms): 59 to 161 s each on 16 vCPUs (AMD EPYC, Intel Xeon 6975P-C, Intel Xeon Platinum 8259CL).", "r²SCAN+rVV10 single point in our DFT code, with a search for lower electronic states, 8 runs (126 to 130 atoms): 88 to 321 s each on 16 vCPUs (AMD EPYC, Intel Xeon).", "search for the step's paths with the learned potential PET-MAD and D3(BJ) (130 atoms): 279 s on 16 vCPUs (AMD EPYC).", "r²SCAN+rVV10 relaxation of a molecule in our DFT code, with the learned potential PET-MAD choosing the steps (4 atoms): 30 s on 8 vCPUs (AMD EPYC).", "r²SCAN+rVV10 single point of a molecule in our DFT code, with a search for lower electronic states (4 atoms): 27 s on 8 vCPUs (AMD EPYC).", "r²SCAN+rVV10 search for saddles and their ends in our DFT code, with the learned potential PET-MAD choosing the steps (130 atoms): 1,497 s on 16 vCPUs (AMD EPYC).", "rev-vdW-DF2 single point of a molecule in our DFT code, with a search for lower electronic states (4 atoms): 10 s on 8 vCPUs (AMD EPYC).", "RPBE single point of a molecule in our DFT code, with a search for lower electronic states (4 atoms): 5 s on 8 vCPUs (AMD EPYC).", "HSE06-D3(BJ) single point of a molecule in our DFT code, with a search for lower electronic states (4 atoms): 11 s on 8 vCPUs (AMD EPYC).", "ωB97M-V single point of a molecule in our DFT code, with a search for lower electronic states (4 atoms): 32 s on 8 vCPUs (AMD EPYC).", "rev-vdW-DF2 single point in our DFT code, with a search for lower electronic states (126 atoms): 77 s on 16 vCPUs (AMD EPYC).", "RPBE single point in our DFT code, with a search for lower electronic states (126 atoms): 71 s on 16 vCPUs (AMD EPYC).", "HSE06-D3(BJ) single point in our DFT code, with a search for lower electronic states (126 atoms): 399 s on 16 vCPUs (Intel Xeon).", "ωB97M-V single point in our DFT code, with a search for lower electronic states (126 atoms): 2,846 s on 16 vCPUs (Intel Xeon).", "rev-vdW-DF2 single points on 3 structures in our DFT code, with a search for lower electronic states (130 atoms): 258 s on 16 vCPUs (AMD EPYC).", "RPBE single points on 3 structures in our DFT code, with a search for lower electronic states (130 atoms): 351 s on 16 vCPUs (Intel Xeon).", "HSE06-D3(BJ) single points on 3 structures in our DFT code, with a search for lower electronic states (130 atoms): 629 s on 16 vCPUs (AMD EPYC).", "ωB97M-V single points on 3 structures in our DFT code, with a search for lower electronic states (130 atoms): 3,737 s on 16 vCPUs (Intel Xeon).", "r²SCAN+rVV10 force constants by finite differences in our DFT code, 4 runs (126 to 130 atoms): 590 to 1,246 s each on 16 vCPUs (AMD EPYC, Intel Xeon).", "r²SCAN+rVV10 force constants by finite differences in our DFT code (4 atoms): 42 s on 8 vCPUs (AMD EPYC)."]}